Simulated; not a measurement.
{"formula": "BaCa2(AsO4)2", "space_group": "R-3", "property": "Seebeck coefficient against doping and temperature", "of": {"carriers": "electrons"}, "method": {"name": "Boltzmann equation at a constant relaxation time, on r²SCAN's bands with spin–orbit coupling", "program": "The DFT code and BoltzTraP2 26.3.1", "known_error": "In our only tests with gaps over 1 eV in r²SCAN, on three oxides and TiCoSb, whose gaps reach 2.2 eV, it fell short of all 14 measured coefficients, typically by a third."}, "notes": ["BoltzTraP2 interpolated the bands from 104 k-points that symmetry leaves distinct, and misses further points near the edges by about 2 meV.", "Each mass is that of one parabolic band with as many electrons and the same conductivity or Seebeck coefficient.", "The values without an axis are for grains of all orientations side by side.", "While one sign of carrier conducts, the coefficient depends on how the relaxation time changes with energy, and not on its length. The second set of values has scattering in proportion to the density of states, which in doped crystals missed measurements by more, nearly always falling short, and sometimes had the wrong sign.", "The highest power factor is sought among the dopings of 10¹⁷ to 10²¹ per cm³ that give the coefficient the carriers' own sign, and leave the Fermi level within 0.5 eV of the gap.", "Doping only moves the Fermi level in the static crystal's bands, which is crude at 10²¹ per cm³. Phonon drag and polarons are left out, and whether the crystal can be so doped or so heated isn't calculated.", "The remaining notes are on the crystal's structure and ground state.", "The gap in r²SCAN is typically 20 to 30% too narrow, by our tests."], "caution": "Some of these results are doubtful; see the notes after them.", "values": {"net_doping_per_cm3": [1e+18, 1e+19, 1e+20, 1e+21], "seebeck_coefficient_microvolt_per_K": {"300 K": [-392, -203, -63, null], "600 K": [-483, -288, -117, null], "900 K": [-537, -340, -158, null]}, "seebeck_coefficient_with_scattering_by_density_of_states_microvolt_per_K": {"300 K": [-342, -159, -39, null], "600 K": [-432, -239, -78, null], "900 K": [-484, -288, -112, null]}, "seebeck_coefficient_by_axis_microvolt_per_K": {"a": {"300 K": [-392, -203, -63, null], "600 K": [-483, -288, -117, null], "900 K": [-537, -340, -158, null]}, "c": {"300 K": [-392, -203, -63, null], "600 K": [-483, -288, -117, null], "900 K": [-537, -340, -158, null]}}, "conductivity_over_relaxation_time_1e18_per_ohm_m_s": {"300 K": [0.06, 0.6, 5.6, null], "600 K": [0.058, 0.58, 5.5, null], "900 K": [0.056, 0.55, 5.3, null]}, "conductivity_over_relaxation_time_by_axis_1e18_per_ohm_m_s": {"a": {"300 K": [0.06, 0.59, 5.6, null], "600 K": [0.057, 0.57, 5.4, null], "900 K": [0.055, 0.55, 5.2, null]}, "c": {"300 K": [0.062, 0.61, 5.7, null], "600 K": [0.059, 0.59, 5.6, null], "900 K": [0.057, 0.56, 5.4, null]}}, "fermi_level_above_the_conduction_band_bottom_eV": {"300 K": [-0.05, 0.02, 0.16, null], "600 K": [-0.16, -0.03, 0.15, null], "900 K": [-0.29, -0.11, 0.12, null]}, "conductivity_mass_in_electron_masses": {"300 K": [0.47, 0.47, 0.5, null], "600 K": [0.49, 0.49, 0.51, null], "900 K": [0.51, 0.51, 0.53, null]}, "seebeck_mass_in_electron_masses": {"300 K": [0.45, 0.46, 0.47, null], "600 K": [0.46, 0.46, 0.47, null], "900 K": [0.47, 0.47, 0.47, null]}, "highest_power_factor_over_relaxation_time_1e10_W_per_m_K2_s": {"300 K": 2.8, "600 K": 7.6, "900 K": 13}, "doping_at_that_power_factor_per_cm3": {"300 K": 3e+19, "600 K": 7e+19, "900 K": 1e+20}, "seebeck_coefficient_at_that_power_factor_microvolt_per_K": {"300 K": -131, "600 K": -136, "900 K": -138}, "gap_of_these_bands_eV": 4.83}, "structure": {"cell": {"a": 5.529, "c": 19.916}, "sites": [["Ba", "3a", 0, 0, 0], ["Ca", "6c", 0, 0, 0.2009], ["As", "6c", 0, 0, 0.4111], ["O", "6c", 0, 0, 0.3266], ["O", "18f", 0.0118, 0.4243, 0.227]], "relaxed_in": "r²SCAN", "starting_structure": "a calculated one, made by putting other elements into a structure from the Materials Project or the Crystallography Open Database and relaxing it with the learned potential PET-OMat"}, "ground_state": {"method": "r²SCAN", "program": "dft", "energy_above_hull_meV_per_atom": 19, "magnetic_order": "none"}, "notes_on_the_results": {"notes": ["The bands have a gap of 4.83 eV, against a gap of 4.84 eV without spin–orbit coupling.", "Within 0.3 eV of their bottom, the conduction bands have minima at Γ (one valley).", "A null Seebeck coefficient at one doping is where the Fermi level would lie over 0.5 eV beyond the gap, which wasn't calculated."]}, "run_times": {"this_property": ["r²SCAN+SOC single point with band energies, 3 runs (13 atoms, 4×4×4 k-mesh): from 8 s (bands at 43 k-points) to 18 s (bands at 82 k-points) on 16 vCPUs, summing to 36 s.", "BoltzTraP2, band interpolation and Boltzmann transport (13 atoms, 11 bands, 104 irreducible k-points): 7 s on 4 vCPUs (AMD EPYC).", "BoltzTraP2, band interpolation and search for valleys (13 atoms, 11 bands, 104 irreducible k-points): 2 s on 4 vCPUs (AMD EPYC).", "Together these used 10 vCPU-minutes."]}}